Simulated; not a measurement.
{"formula": "CaCu6Al5", "space_group": "Fddd", "property": "relaxed structure and formation energy", "method": {"name": "r²SCAN", "program": "dft", "known_error": "On alloys and other crystals with few anions or none in our tests, it missed measured formation enthalpies by 0.05 eV per atom and volumes by 1.5% on average. Its competing phases and elements may have used any of our builds. Put on one zero, their energies agreed within 0.13 meV per atom in nine of ten, but about one magnetic run in fifty ended in another state."}, "notes": ["A learned potential took the relaxation's first steps, and DFT finished it. No distortion of lower symmetry was looked for, except any that an order of spins or orbitals brings, so the crystal may be unstable against one.", "The hull is built from a list of measured and predicted phases of these elements, in the same method. Most of those were relaxed by a learned potential and then loosely by DFT, which in a few left the potential's cell as it was.", "In our tests the cohesive energies of 22 transition metals missed by 0.4 eV per atom on average, and a compound carries its elements' errors in proportion.", "The states at the Fermi level are averaged over about 0.1 eV.", "A label such as Cu1 counts that element's sites, in the structure's order.", "The formation energy is relative to fcc Ca, fcc Cu and fcc Al.", "Our list of phases has no other structure of this formula, so none was compared."], "structure": {"origin_choice": 2, "cell": {"a": 6.534, "b": 14.135, "c": 14.985}, "sites": [["Ca", "8a", 0.125, 0.125, 0.125], ["Cu", "16d", 0.5, 0.5, 0.5], ["Cu", "32h", 0.0632, 0.0383, 0.3387], ["Al", "8b", 0.125, 0.125, 0.625], ["Al", "32h", 0.0754, 0.33, 0.0387]], "relaxed_in": "r²SCAN", "before_relaxation": {"source": "a guess, made by putting other elements into another crystal's structure, and relaxing or resizing it with learned potentials", "space_group": "Fddd", "origin_choice": 2, "cell": {"a": 6.544, "b": 14.067, "c": 14.981}, "sites": [["Ca", "8a", 0.125, 0.125, 0.125], ["Cu", "16d", 0.5, 0.5, 0.5], ["Cu", "32h", 0.0618, 0.0381, 0.3387], ["Al", "8b", 0.125, 0.125, 0.625], ["Al", "32h", 0.0755, 0.3296, 0.0389]]}}, "values": {"formation_energy_eV_per_atom": -0.342, "energy_above_hull_meV_per_atom": 0, "cohesive_energy_eV_per_atom": 3.96, "band_gap_eV": 0.0, "states_at_fermi_level_per_eV_per_atom": 0.22, "unenhanced_sommerfeld_coefficient_mJ_per_K2_per_mol_of_atoms": 0.51, "density_g_per_cm3": 5.34, "volume_Å3_per_atom": 14.42, "magnetic_order": "none", "dimensions_of_bonding": 3, "is_polar": false, "nearest_neighbours_Å": {"Cu–Al": 2.48, "Cu–Cu": 2.5, "Ca–Cu": 3.13}, "neighbours": {"Ca": "12 Cu (4 at 3.13, 4 at 3.45 and 4 at 3.55 Å) and 10 Al (4 at 3.19, 4 at 3.20 and 2 at 3.27 Å)", "Cu1": "6 Al (2 at 2.48, 2 at 2.52 and 2 at 2.70 Å), 4 Cu (2 at 2.50 and 2 at 2.51 Å) and 2 Ca at 3.55 Å", "Cu2": "4 Cu at 2.50 to 2.69 Å, 6 Al at 2.54 to 2.77 Å and 2 Ca at 3.13 and 3.45 Å", "Al1": "8 Cu (4 at 2.67 and 4 at 2.70 Å), 4 Al at 2.85 Å and 2 Ca at 3.27 Å", "Al2": "7 Cu at 2.48 to 2.77 Å, 3 Al (1 at 2.67, 1 at 2.85 and 1 at 2.91 Å) and 2 Ca at 3.19 and 3.20 Å"}, "lowest_mixture_of_other_formulas": [{"formula": "CaCu6Al6", "space_group": "Immm", "share_of_atoms": 0.526, "formation_energy_eV_per_atom": -0.314, "structure_is_from": "Alexandria"}, {"formula": "Ca2Cu5Al5", "space_group": "Pmmm", "share_of_atoms": 0.257, "formation_energy_eV_per_atom": -0.333, "structure_is_by_analogy": true}, {"formula": "Cu9Al4", "space_group": "P-43m", "share_of_atoms": 0.217, "formation_energy_eV_per_atom": -0.23, "structure_is_from": "the Materials Project"}], "energy_above_that_mixture_meV_per_atom": -42}, "notes_on_the_results": {"notes": ["The relaxed crystal is itself among the listed phases, one built by analogy with a form of UCu₆Al₅.", "No lower state came from starting with parallel spins."]}, "run_times": {"relaxation_and_ground_state": ["The learned potential PET-MAD, first guess at the structure, which DFT may not use (24 atoms): 10 s on 4 vCPUs (Intel Xeon).", "r²SCAN single point, 2 runs (24 atoms): 34 s (96 k-points, light settings) and 49 s (32 k-points, spin-polarised) on 4 vCPUs (Intel Xeon).", "r²SCAN single point, 3 runs (24 atoms): from 14 s (96 k-points, spin-polarised, light settings) to 21 s (256 k-points) on 16 vCPUs, summing to 51 s.", "r²SCAN relaxation (24 atoms, 108 k-points, 5 steps): 16 s on 16 vCPUs (AMD EPYC).", "r²SCAN single point with band energies (24 atoms, 160 k-points, bands at 124 k-points): 24 s on 16 vCPUs (AMD EPYC).", "Together these used 30 vCPU-minutes."]}}